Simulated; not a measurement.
{"formula": "ZnTe", "space_group": "F-43m", "property": "the gap and the moments in a hybrid functional", "method": {"name": "a hybrid functional, starting from the crystal as relaxed in r²SCAN+rVV10", "program": "dft", "settings": {"hybrid": "PBE0"}, "run_in": "PBE0", "as_run": ["The DFT code calculated the crystal as relaxed in r²SCAN+rVV10, with no atom moved, in PBE0, which has 25% exact exchange at every range, with the rest of exchange and correlation from PBE."], "in_general": "Bands and any moments are made self-consistent in the hybrid from the ground state's magnetic order, with atoms held and without spin–orbit coupling. The less a crystal screens, the more exact exchange it needs. In our tests against 125 nonmagnetic solids' measured gaps, HSE06 was mostly nearer where PBE0 gave under 5 eV, which averaged 0.5 too wide. PBE0 was nearer above. Beyond 6.5 eV both fell short. The DFT code gives the levels and the moments, and our own scripts find the band edges among them.", "caveats": ["Spin–orbit coupling, which is left out, may narrow this gap. In our tests on 257 tellurides, pooled over methods from PBE and r²SCAN to hybrids and G₀W₀, it took 0.2 eV off the gap in the median, and up to 0.6."]}, "notes": ["The DFT code calculated the crystal as relaxed in r²SCAN+rVV10, with no atom moved, in PBE0, which has 25% exact exchange at every range, with the rest of exchange and correlation from PBE."], "values": {"band_gap_by_PBE0_in_eV": 2.93}, "structure": {"cell": {"a": 6.082}, "sites": [["Zn", "4a", 0, 0, 0], ["Te", "4c", 0.25, 0.25, 0.25]], "relaxed_in": "r²SCAN+rVV10", "starting_structure": "a measured one from the Crystallography Open Database"}, "notes_on_the_results": {"notes": ["Band gap (PBE0): 2.93 eV, direct, at Γ. Spin–orbit coupling, which is left out, may narrow this gap. In our tests on 257 tellurides, pooled over methods from PBE and r²SCAN to hybrids and G₀W₀, it took 0.2 eV off the gap in the median, and up to 0.6. r²SCAN+rVV10's own gap is 1.83 eV, and direct."]}, "run_times": {"this_calculation": ["PBE0 single point with band energies (2 atoms, 6×6×6 k-mesh, bands at 3 k-points): 6 s on 16 vCPUs (Intel Xeon)."]}}